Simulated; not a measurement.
{"formula": "Nb2VC2", "space_group": "C2/m", "property": "relaxed structure and formation energy", "method": {"name": "r²SCAN", "program": "dft", "known_error": "On alloys and other crystals with few anions or none in our tests, it missed measured formation enthalpies by 0.05 eV per atom and volumes by 1.5% on average. Its competing phases and elements may have used any of our builds. Put on one zero, their energies agreed within 0.13 meV per atom in nine of ten, but about one magnetic run in fifty ended in another state."}, "notes": ["A learned potential took the relaxation's first steps, and DFT finished it. No distortion of lower symmetry was looked for, except any that an order of spins or orbitals brings, so the crystal may be unstable against one.", "The hull is built from a list of measured and predicted phases of these elements, in the same method. Most of those were relaxed by a learned potential and then loosely by DFT, which in a few left the potential's cell as it was.", "In our tests the cohesive energies of 22 transition metals missed by 0.4 eV per atom on average, and a compound carries its elements' errors in proportion.", "The states at the Fermi level are averaged over about 0.1 eV.", "A label such as Nb1 counts that element's sites, in the structure's order.", "The formation energy is relative to bcc Nb, bcc V and graphite.", "Our list of phases has no other structure of this formula, so none was compared."], "values": {"formation_energy_eV_per_atom": -0.608, "energy_above_hull_meV_per_atom": 39, "cohesive_energy_eV_per_atom": 7.16, "band_gap_eV": 0.0, "states_at_fermi_level_per_eV_per_atom": 0.41, "unenhanced_sommerfeld_coefficient_mJ_per_K2_per_mol_of_atoms": 0.97, "density_g_per_cm3": 7.09, "volume_Å3_per_atom": 12.21, "magnetic_order": "none", "dimensions_of_bonding": 3, "is_polar": false, "nearest_neighbours_Å": {"V–C": 1.98, "Nb–C": 2.13}, "neighbours": {"Nb1": "4 C (1 at 2.13, 1 at 2.17 and 2 at 2.26 Å), 5 V (2 at 2.97, 1 at 3.04 and 2 at 3.08 Å) and 7 Nb at 3.02 to 3.15 Å", "Nb2": "5 C (1 at 2.13, 2 at 2.24 and 2 at 2.26 Å), 4 V (1 at 2.89, 2 at 3.00 and 1 at 3.15 Å) and 8 Nb at 3.09 to 3.17 Å", "V": "3 C (2 at 1.98 and 1 at 2.01 Å), 1 V at 2.67 Å and 9 Nb at 2.89 to 3.15 Å", "C1": "1 V at 2.01 Å and 5 Nb at 2.13 to 2.26 Å", "C2": "2 V at 1.98 Å and 4 Nb (1 at 2.13, 1 at 2.24 and 2 at 2.26 Å)"}, "lowest_mixture_of_other_formulas": [{"formula": "Nb6C5", "space_group": "P3_112", "share_of_atoms": 0.55, "formation_energy_eV_per_atom": -0.702, "structure_is_by_analogy": true}, {"formula": "V2C", "space_group": "Pnma", "share_of_atoms": 0.3, "formation_energy_eV_per_atom": -0.572, "structure_is_by_analogy": true}, {"formula": "Nb2C", "space_group": "Pnma", "share_of_atoms": 0.15, "formation_energy_eV_per_atom": -0.591, "structure_is_from": "the Materials Project"}], "energy_above_that_mixture_meV_per_atom": 39}, "structure": {"cell": {"a": 9.778, "b": 4.514, "c": 6.032, "beta": 113.43}, "sites": [["Nb", "4i", 0.0163, 0, 0.2618], ["Nb", "4i", 0.3282, 0, 0.9068], ["V", "4i", 0.3512, 0, 0.3999], ["C", "4i", 0.1685, 0, 0.0886], ["C", "4i", 0.4968, 0, 0.7409]], "relaxed_in": "r²SCAN", "before_relaxation": {"source": "a calculated one from the Alexandria database", "space_group": "C2/m", "cell": {"a": 9.83, "b": 4.525, "c": 6.077, "beta": 113.22}, "sites": [["Nb", "4i", 0.0161, 0, 0.2607], ["Nb", "4i", 0.3286, 0, 0.9086], ["V", "4i", 0.351, 0, 0.4008], ["C", "4i", 0.1689, 0, 0.0886], ["C", "4i", 0.4968, 0, 0.7398]]}}, "notes_on_the_results": {"notes": ["Through its 4 C, Nb1 shares edges with 5 Nb, and corners with 4 Nb (Nb–C–Nb 90 to 180°) and 6 V. Through its 5 C, Nb2 shares edges with 7 Nb and 1 V, and corners with 4 Nb (Nb–C–Nb 90 to 180°) and 5 V. Through its 3 C, V shares edges with 1 Nb and 1 V, and corners with 11 Nb.", "The V₂C in the mixture lies 9 meV per atom below a measured form, which is in space group Pbcn (COD 1533881).", "No lower state came from starting with parallel or opposed spins."]}, "run_times": {"relaxation_and_ground_state": ["The learned potential PET-OMat, first guess at the structure, which DFT may not use (10 atoms): 8 s on 4 vCPUs (Intel Xeon).", "r²SCAN single point, 12 runs: from 8 s (10 atoms, 288 k-points, light settings) to 73 s (20 atoms, 144 k-points, spin-polarised, light settings) on 4 vCPUs, summing to 6.4 min.", "r²SCAN relaxation (10 atoms, 288 k-points, 5 steps): 14 s on 4 vCPUs (AMD EPYC 9R45).", "r²SCAN single point with band energies (10 atoms, 420 k-points, bands at 506 k-points): 22 s on 4 vCPUs (AMD EPYC 9R45).", "Together these used 29 vCPU-minutes."]}}